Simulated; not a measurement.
{"material": "amorphous Ta₀.₉Sr₀.₁O₂.₃₅ on GaAs", "family": "amorphous insulators on silicon, germanium and other cubic channels", "design": {"channel": "GaAs", "host": "Ta", "guest": "Sr", "share": 0.1, "nitrogen": 0}, "what": "one periodic stack of amorphous Ta₀.₉Sr₀.₁O₂.₃₅ and GaAs(001), with two interfaces", "formula": "Ga48Sr4Ta34As40O101", "method": "A stack is periodic, with two abrupt interfaces on GaAs(001), and has no native oxide, interlayer, hydrogen or fixed charge. Both of the channel's faces end in Ga. The insulator has just enough extra anions to take the electrons of the faces' cut bonds. The insulator was melted and quenched between the faces by the learned potential PET-MAD, with every mass set to 25 u, under restraints that keep the channel whole, its back bonds free of anions, the anions apart and the film unpolarised. Then r²SCAN relaxed it for up to about eight steps at one k-point, with the channel's inner planes held, and lined up the two sides by the potentials at their atoms. The insulator's edges are medians over 6 cells of the glass alone, which PET-MAD quenched and r²SCAN relaxed. They are from PBE0 with 1/ε∞ of exact exchange, in one snapshot of PET-MAD's zero-point and 300 K vibrations. The channel's edges are HSE06's at r²SCAN's lattice, with the valence edge raised as spin–orbit coupling raises r²SCAN's. The code is our DFT code, but for the channel's lattice and spin–orbit shift and the glass's ε∞, which are VASP's.", "check_against_measurements": {"summary": "This method failed its check, against internal photoemission from one group on 12 channels and photoemission from seven groups on silicon. Between channels, a change in the insulator's conduction edge over the channel's valence edge was 0.68 eV off (root mean square), where 0.5 was allowed and predicting no change gives 0.70. A change of insulator was 0.69 eV off for electrons, against 0.64, and 0.87 for holes, against 0.92. Without silica, both were about twice as far off as predicting no change. Against internal photoemission, the conduction edges of insulators other than silica lay 0.5 eV too low on silicon, on average, and 0.5 eV too high on germanium. Barriers for holes were 0.7 eV too high on average, and Al₂O₃'s and HfO₂'s on silicon 0.9 to 2.3 eV too high. Nine of the alloy channels weren't compared, SiGe among them. The channel's gap, which the barrier for electrons subtracts, is unchecked, as are the density, the permittivity and the bonds.", "properties": {}}, "caveats": ["The potential feels no long-range field, and it sets where the ions near the interface end up, and so the interface's dipole. Melting eight pairs again in r²SCAN moved their mean barriers by up to 0.7 eV, and the standard errors leave that out.", "A stack has a gap if r²SCAN gives it over 0.3 eV at its one k-point. The others are averaged in, and the mean is unsound if they are the majority.", "By our own rule, a cell is partly crystallised if its cations' strongest Bragg peak is over half a perfect crystal's. Glassy ones have 0.15 to 0.4 of it, and some lie between.", "The hybrid's gaps of these glasses can miss those of real films by about 2 eV either way. Silica's is 9.9 eV against a measured 8.9 (Afanas'ev and Stesmans, 2000)."], "this_stack": {"electron_barrier_ev": 0.847, "hole_barrier_ev": 3.654, "r2scan_gap_at_one_k_point_ev": 1.55}, "mean_of_all_stacks": {"electron_barrier_ev": 1.074, "hole_barrier_ev": 3.429, "percent_with_a_gap": 100.0}, "partly_crystallised": false, "strongest_bragg_peak_of_the_cations": 0.239, "mean_atom_of_the_channel_faces": {"bonds_to_insulator_anions": 2.188, "bonds_to_insulator_cations": 0.0, "bonds_along_the_face": 0.0, "share_with_under_four_bonds": 0.0}, "largest_force_left_ev_angstrom": 0.134, "quench_ps": 14.1, "structure_from_learned_potential": {"lattice_angstrom": [[11.336, 0.0, 0.0], [0.0, 11.336, 0.0], [0.0, 0.0, 33.196]], "sites_fractional": [["Ga", 0.022, 0.0022, 0.422], ["Ga", 0.2098, 0.2322, 0.4242], ["Ga", 0.9612, 0.5009, 0.4341], ["Ga", 0.2078, 0.7368, 0.4291], ["Ga", 0.5246, 0.0482, 0.4306], ["Ga", 0.7812, 0.298, 0.4226], ["Ga", 0.4853, 0.5231, 0.437], ["Ga", 0.7043, 0.7261, 0.4279], ["As", 0.1151, 0.3898, 0.3867], ["As", 0.3745, 0.137, 0.3861], ["As", 0.1272, 0.8713, 0.3794], ["As", 0.3585, 0.6244, 0.389], ["As", 0.6198, 0.3915, 0.3846], ["As", 0.8688, 0.1213, 0.387], ["As", 0.6165, 0.8865, 0.3889], ["As", 0.8563, 0.6249, 0.3847], ["Ga", 0.9988, 0.2515, 0.3445], ["Ga", 0.2581, 0.0048, 0.3412], ["Ga", 0.9923, 0.745, 0.3413], ["Ga", 0.2473, 0.4944, 0.3424], ["Ga", 0.5039, 0.2566, 0.3426], ["Ga", 0.7493, 0.9985, 0.3429], ["Ga", 0.4933, 0.7526, 0.3451], ["Ga", 0.7463, 0.4972, 0.3397], ["As", 0.125, 0.125, 0.2988], ["As", 0.375, 0.375, 0.2988], ["As", 0.125, 0.625, 0.2988], ["As", 0.375, 0.875, 0.2988], ["As", 0.625, 0.125, 0.2988], ["As", 0.875, 0.375, 0.2988], ["As", 0.625, 0.625, 0.2988], ["As", 0.875, 0.875, 0.2988], ["Ga", 0.0, 0.0, 0.2561], ["Ga", 0.25, 0.25, 0.2561], ["Ga", 0.0, 0.5, 0.2561], ["Ga", 0.25, 0.75, 0.2561], ["Ga", 0.5, 0.0, 0.2561], ["Ga", 0.75, 0.25, 0.2561], ["Ga", 0.5, 0.5, 0.2561], ["Ga", 0.75, 0.75, 0.2561], ["As", 0.125, 0.375, 0.2134], ["As", 0.375, 0.125, 0.2134], ["As", 0.125, 0.875, 0.2134], ["As", 0.375, 0.625, 0.2134], ["As", 0.625, 0.375, 0.2134], ["As", 0.875, 0.125, 0.2134], ["As", 0.625, 0.875, 0.2134], ["As", 0.875, 0.625, 0.2134], ["Ga", 0.0, 0.25, 0.1708], ["Ga", 0.25, 0.0, 0.1708], ["Ga", 0.0, 0.75, 0.1708], ["Ga", 0.25, 0.5, 0.1708], ["Ga", 0.5, 0.25, 0.1708], ["Ga", 0.75, 0.0, 0.1708], ["Ga", 0.5, 0.75, 0.1708], ["Ga", 0.75, 0.5, 0.1708], ["As", 0.125, 0.125, 0.1281], ["As", 0.375, 0.375, 0.1281], ["As", 0.125, 0.625, 0.1281], ["As", 0.375, 0.875, 0.1281], ["As", 0.625, 0.125, 0.1281], ["As", 0.875, 0.375, 0.1281], ["As", 0.625, 0.625, 0.1281], ["As", 0.875, 0.875, 0.1281], ["Ga", 0.0015, 0.996, 0.0842], ["Ga", 0.2556, 0.2456, 0.0889], ["Ga", 0.9902, 0.5068, 0.0877], ["Ga", 0.2542, 0.7558, 0.0835], ["Ga", 0.5003, 0.9952, 0.0833], ["Ga", 0.7495, 0.2531, 0.0865], ["Ga", 0.491, 0.5118, 0.0868], ["Ga", 0.7471, 0.7558, 0.0818], ["As", 0.1252, 0.3756, 0.0546], ["As", 0.3647, 0.1263, 0.0417], ["As", 0.131, 0.8766, 0.0378], ["As", 0.3859, 0.6402, 0.0389], ["As", 0.617, 0.3854, 0.0485], ["As", 0.8762, 0.1291, 0.0447], ["As", 0.614, 0.8707, 0.0374], ["As", 0.8715, 0.6176, 0.0397], ["Ga", 0.0216, 0.2497, 0.0096], ["Ga", 0.2175, 0.0425, 0.9935], ["Ga", 0.0312, 0.7108, 0.0016], ["Ga", 0.2392, 0.5055, 0.0142], ["Ga", 0.5057, 0.2498, 0.0074], ["Ga", 0.7268, 0.026, 0.0047], ["Ga", 0.5248, 0.713, 0.9769], ["Ga", 0.7156, 0.5073, 0.9991], ["O", 0.5049, 0.8419, 0.9422], ["O", 0.1182, 0.5783, 0.9826], ["O", 0.4089, 0.1009, 0.6481], ["O", 0.3687, 0.9507, 0.7858], ["O", 0.2648, 0.0708, 0.5228], ["O", 0.1339, 0.2661, 0.5498], ["O", 0.1688, 0.8147, 0.7785], ["Ta", 0.5852, 0.2808, 0.4955], ["O", 0.5641, 0.1037, 0.9217], ["O", 0.8013, 0.9428, 0.6544], ["O", 0.7946, 0.7726, 0.4713], ["Ta", 0.9101, 0.9024, 0.9258], ["Sr", 0.0055, 0.125, 0.5078], ["O", 0.896, 0.1459, 0.6705], ["O", 0.4307, 0.7296, 0.7831], ["O", 0.8328, 0.6959, 0.6163], ["Ta", 0.0537, 0.7135, 0.7529], ["O", 0.7305, 0.3691, 0.4734], ["O", 0.1089, 0.3106, 0.9039], ["O", 0.9101, 0.3186, 0.7919], ["O", 0.5725, 0.8047, 0.631], ["Ta", 0.7365, 0.801, 0.6458], ["Ta", 0.5127, 0.6479, 0.5164], ["Ta", 0.0214, 0.3771, 0.5677], ["O", 0.7219, 0.4076, 0.9538], ["O", 0.4424, 0.3896, 0.8815], ["O", 0.4552, 0.5852, 0.9465], ["Ta", 0.1438, 0.9179, 0.5927], ["O", 0.6843, 0.2859, 0.8809], ["Ta", 0.3856, 0.4479, 0.9313], ["O", 0.9296, 0.3428, 0.4375], ["O", 0.2848, 0.185, 0.7738], ["O", 0.8792, 0.0118, 0.74], ["O", 0.8741, 0.5066, 0.5735], ["O", 0.5283, 0.5353, 0.8285], ["O", 0.2585, 0.4811, 0.6318], ["O", 0.8258, 0.1928, 0.9402], ["Ta", 0.9879, 0.2062, 0.9202], ["Ta", 0.4755, 0.3682, 0.8254], ["O", 0.2742, 0.8719, 0.5621], ["Sr", 0.8536, 0.5071, 0.6658], ["Ta", 0.9511, 0.7518, 0.483], ["Ta", 0.0343, 0.2335, 0.6683], ["O", 0.7268, 0.2193, 0.7362], ["O", 0.2625, 0.2867, 0.4751], ["O", 0.1926, 0.9804, 0.6418], ["O", 0.665, 0.7153, 0.8453], ["Sr", 0.0557, 0.141, 0.783], ["O", 0.4703, 0.8064, 0.5219], ["Ta", 0.7835, 0.4608, 0.5208], ["Ta", 0.9816, 0.4368, 0.7565], ["O", 0.6436, 0.1643, 0.9907], ["Ta", 0.3373, 0.0776, 0.8212], ["O", 0.9155, 0.2341, 0.8691], ["O", 0.6234, 0.1555, 0.459], ["O", 0.7581, 0.9707, 0.8349], ["O", 0.9814, 0.3302, 0.6201], ["O", 0.493, 0.384, 0.4679], ["Ta", 0.792, 0.8218, 0.8298], ["O", 0.0951, 0.1391, 0.9751], ["Sr", 0.7638, 0.5955, 0.9064], ["O", 0.114, 0.116, 0.4456], ["O", 0.3334, 0.377, 0.5588], ["O", 0.7475, 0.7315, 0.6959], ["O", 0.397, 0.5806, 0.4873], ["O", 0.6184, 0.5533, 0.7557], ["Ta", 0.6687, 0.2538, 0.9363], ["O", 0.4623, 0.2054, 0.5261], ["Ta", 0.3931, 0.4657, 0.6008], ["O", 0.6644, 0.3463, 0.5421], ["O", 0.4368, 0.7659, 0.7076], ["O", 0.6724, 0.6466, 0.9742], ["Ta", 0.5746, 0.6603, 0.7961], ["O", 0.1808, 0.2085, 0.6416], ["Ta", 0.4525, 0.9858, 0.9205], ["O", 0.0431, 0.014, 0.5673], ["O", 0.96, 0.7919, 0.715], ["Ta", 0.761, 0.0928, 0.702], ["Ta", 0.4996, 0.2376, 0.6647], ["Ta", 0.1851, 0.5763, 0.6767], ["O", 0.041, 0.5692, 0.7155], ["O", 0.5895, 0.6429, 0.4566], ["O", 0.7006, 0.7857, 0.7765], ["O", 0.9102, 0.3244, 0.5306], ["O", 0.999, 0.0335, 0.9105], ["O", 0.6788, 0.9533, 0.7196], ["Ta", 0.8117, 0.8564, 0.7375], ["Ta", 0.4414, 0.7185, 0.6551], ["O", 0.9166, 0.8129, 0.788], ["O", 0.2489, 0.8253, 0.4748], ["O", 0.441, 0.9904, 0.4731], ["O", 0.1864, 0.0816, 0.837], ["O", 0.9785, 0.5444, 0.9137], ["O", 0.3227, 0.4072, 0.8061], ["Ta", 0.8014, 0.3276, 0.8389], ["O", 0.4487, 0.2031, 0.832], ["O", 0.8122, 0.4505, 0.7357], ["O", 0.8202, 0.477, 0.8505], ["O", 0.4791, 0.3568, 0.7609], ["O", 0.2772, 0.3988, 0.9734], ["O", 0.79, 0.9513, 0.9581], ["O", 0.2792, 0.7026, 0.6469], ["O", 0.8934, 0.5521, 0.4859], ["O", 0.2917, 0.9598, 0.7133], ["O", 0.655, 0.3399, 0.8043], ["Ta", 0.0974, 0.4625, 0.9338], ["O", 0.0925, 0.5286, 0.563], ["O", 0.9959, 0.3605, 0.701], ["O", 0.9989, 0.5829, 0.7865], ["O", 0.9917, 0.91, 0.4711], ["O", 0.6366, 0.145, 0.6655], ["O", 0.2597, 0.4645, 0.7109], ["O", 0.9686, 0.7339, 0.5385], ["O", 0.4821, 0.565, 0.6494], ["Ta", 0.3202, 0.8303, 0.7497], ["O", 0.1206, 0.1464, 0.7102], ["Ta", 0.263, 0.0926, 0.6777], ["O", 0.0456, 0.5781, 0.6396], ["Ta", 0.6546, 0.3831, 0.7449], ["Ta", 0.3018, 0.3391, 0.7529], ["O", 0.4838, 0.3345, 0.6199], ["O", 0.8624, 0.7982, 0.8839], ["O", 0.3643, 0.2434, 0.7023], ["Ta", 0.3404, 0.915, 0.5078], ["O", 0.4531, 0.5928, 0.5688], ["O", 0.5923, 0.3635, 0.6929], ["O", 0.4993, 0.3201, 0.956], ["O", 0.2418, 0.5107, 0.9082], ["O", 0.2064, 0.7036, 0.7196], ["O", 0.1274, 0.3603, 0.7654], ["O", 0.6713, 0.5824, 0.5282], ["O", 0.3203, 0.0214, 0.9508], ["O", 0.9886, 0.3407, 0.964], ["Ta", 0.9853, 0.643, 0.5883], ["O", 0.0665, 0.6679, 0.4507], ["Ta", 0.2963, 0.2364, 0.5251], ["O", 0.4006, 0.9833, 0.8674], ["O", 0.06, 0.7841, 0.6073], ["O", 0.9962, 0.8001, 0.9559]]}, "structure_after_r2scan": {"lattice_angstrom": [[11.336, 0.0, 0.0], [0.0, 11.336, 0.0], [0.0, 0.0, 33.196]], "sites_fractional": [["Ga", 0.0247, 1.0, 0.4195], ["Ga", 0.2154, 0.2264, 0.4221], ["Ga", 0.9567, 0.4765, 0.431], ["Ga", 0.2196, 0.7383, 0.4268], ["Ga", 0.5386, 0.0466, 0.4281], ["Ga", 0.7669, 0.2742, 0.4217], ["Ga", 0.4935, 0.5157, 0.4349], ["Ga", 0.713, 0.7188, 0.426], ["As", 0.1178, 0.3842, 0.3863], ["As", 0.3798, 0.1319, 0.3856], ["As", 0.1314, 0.8692, 0.3778], ["As", 0.3642, 0.6218, 0.3882], ["As", 0.6186, 0.3864, 0.3839], ["As", 0.8703, 0.1133, 0.3845], ["As", 0.6225, 0.8809, 0.3878], ["As", 0.8609, 0.6173, 0.384], ["Ga", 0.9975, 0.249, 0.344], ["Ga", 0.2587, 0.0044, 0.3406], ["Ga", 0.9927, 0.7436, 0.3412], ["Ga", 0.2474, 0.496, 0.3422], ["Ga", 0.5019, 0.2554, 0.3416], ["Ga", 0.7489, 0.9947, 0.3412], ["Ga", 0.4943, 0.7512, 0.3445], ["Ga", 0.7451, 0.4954, 0.3394], ["As", 0.125, 0.125, 0.2988], ["As", 0.375, 0.375, 0.2988], ["As", 0.125, 0.625, 0.2988], ["As", 0.375, 0.875, 0.2988], ["As", 0.625, 0.125, 0.2988], ["As", 0.875, 0.375, 0.2988], ["As", 0.625, 0.625, 0.2988], ["As", 0.875, 0.875, 0.2988], ["Ga", 0.0, 0.0, 0.2561], ["Ga", 0.25, 0.25, 0.2561], ["Ga", 0.0, 0.5, 0.2561], ["Ga", 0.25, 0.75, 0.2561], ["Ga", 0.5, 0.0, 0.2561], ["Ga", 0.75, 0.25, 0.2561], ["Ga", 0.5, 0.5, 0.2561], ["Ga", 0.75, 0.75, 0.2561], ["As", 0.125, 0.375, 0.2134], ["As", 0.375, 0.125, 0.2134], ["As", 0.125, 0.875, 0.2134], ["As", 0.375, 0.625, 0.2134], ["As", 0.625, 0.375, 0.2134], ["As", 0.875, 0.125, 0.2134], ["As", 0.625, 0.875, 0.2134], ["As", 0.875, 0.625, 0.2134], ["Ga", 0.0, 0.25, 0.1708], ["Ga", 0.25, 0.0, 0.1708], ["Ga", 0.0, 0.75, 0.1708], ["Ga", 0.25, 0.5, 0.1708], ["Ga", 0.5, 0.25, 0.1708], ["Ga", 0.75, 0.0, 0.1708], ["Ga", 0.5, 0.75, 0.1708], ["Ga", 0.75, 0.5, 0.1708], ["As", 0.125, 0.125, 0.1281], ["As", 0.375, 0.375, 0.1281], ["As", 0.125, 0.625, 0.1281], ["As", 0.375, 0.875, 0.1281], ["As", 0.625, 0.125, 0.1281], ["As", 0.875, 0.375, 0.1281], ["As", 0.625, 0.625, 0.1281], ["As", 0.875, 0.875, 0.1281], ["Ga", 0.0032, 0.9939, 0.0843], ["Ga", 0.2574, 0.2438, 0.0887], ["Ga", 0.9922, 0.5048, 0.0874], ["Ga", 0.2556, 0.7543, 0.0828], ["Ga", 0.5023, 0.9927, 0.0832], ["Ga", 0.7517, 0.2503, 0.0863], ["Ga", 0.4939, 0.5088, 0.0861], ["Ga", 0.7481, 0.7537, 0.0817], ["As", 0.1275, 0.3736, 0.0537], ["As", 0.3665, 0.1227, 0.0411], ["As", 0.1306, 0.8731, 0.0368], ["As", 0.3884, 0.6365, 0.0372], ["As", 0.6196, 0.3805, 0.0473], ["As", 0.8783, 0.1259, 0.0438], ["As", 0.6145, 0.8664, 0.0365], ["As", 0.8723, 0.6134, 0.0388], ["Ga", 0.0238, 0.2467, 0.0094], ["Ga", 0.2206, 0.0368, 0.993], ["Ga", 0.0337, 0.7039, 0.0007], ["Ga", 0.2429, 0.5, 0.0126], ["Ga", 0.5085, 0.2444, 0.0063], ["Ga", 0.7309, 0.0198, 0.0042], ["Ga", 0.5266, 0.7015, 0.976], ["Ga", 0.7195, 0.4999, 0.9976], ["O", 0.5077, 0.8301, 0.941], ["O", 0.1213, 0.5719, 0.9805], ["O", 0.4189, 0.0815, 0.6452], ["O", 0.3866, 0.927, 0.7836], ["O", 0.2751, 0.0635, 0.5172], ["O", 0.1458, 0.255, 0.5465], ["O", 0.1842, 0.7929, 0.7758], ["Ta", 0.5945, 0.2777, 0.4951], ["O", 0.569, 0.0913, 0.9212], ["O", 0.8096, 0.9321, 0.6464], ["O", 0.8068, 0.7627, 0.4685], ["Ta", 0.9147, 0.8945, 0.9255], ["Sr", 0.0178, 0.1097, 0.5068], ["O", 0.91, 0.1258, 0.6665], ["O", 0.4428, 0.7034, 0.7795], ["O", 0.8523, 0.6857, 0.6112], ["Ta", 0.0688, 0.6909, 0.751], ["O", 0.7328, 0.3729, 0.4717], ["O", 0.1126, 0.302, 0.9029], ["O", 0.9212, 0.3009, 0.7909], ["O", 0.5866, 0.7837, 0.6259], ["Ta", 0.7505, 0.7875, 0.6397], ["Ta", 0.5251, 0.6394, 0.514], ["Ta", 0.0304, 0.3631, 0.565], ["O", 0.7244, 0.3994, 0.9516], ["O", 0.4446, 0.3738, 0.8789], ["O", 0.46, 0.5734, 0.9434], ["Ta", 0.1653, 0.9044, 0.5912], ["O", 0.6873, 0.2709, 0.8791], ["Ta", 0.3885, 0.4369, 0.9291], ["O", 0.9181, 0.321, 0.4331], ["O", 0.2988, 0.1628, 0.7707], ["O", 0.8932, 0.988, 0.7348], ["O", 0.8896, 0.4914, 0.5716], ["O", 0.5462, 0.5117, 0.8255], ["O", 0.2735, 0.4628, 0.629], ["O", 0.8308, 0.1856, 0.9395], ["Ta", 0.9958, 0.1973, 0.9217], ["Ta", 0.4871, 0.346, 0.8244], ["O", 0.3004, 0.8737, 0.5611], ["Sr", 0.8704, 0.4953, 0.6637], ["Ta", 0.9641, 0.7494, 0.4803], ["Ta", 0.0473, 0.2156, 0.6653], ["O", 0.7399, 0.1955, 0.7318], ["O", 0.2732, 0.2824, 0.472], ["O", 0.2024, 0.9612, 0.6423], ["O", 0.6748, 0.6988, 0.8408], ["Sr", 0.0673, 0.1208, 0.7803], ["O", 0.4893, 0.7979, 0.5205], ["Ta", 0.7952, 0.4531, 0.5186], ["Ta", 0.9932, 0.4147, 0.7548], ["O", 0.6474, 0.1588, 0.9894], ["Ta", 0.3508, 0.0522, 0.8192], ["O", 0.922, 0.2186, 0.869], ["O", 0.6425, 0.1626, 0.4536], ["O", 0.76, 0.9523, 0.8221], ["O", 0.9955, 0.3119, 0.6174], ["O", 0.4991, 0.3818, 0.4697], ["Ta", 0.8018, 0.8054, 0.8258], ["O", 0.0977, 0.1351, 0.9743], ["Sr", 0.7695, 0.5832, 0.9045], ["O", 0.1172, 0.1134, 0.4429], ["O", 0.3481, 0.3659, 0.5559], ["O", 0.7663, 0.7157, 0.6896], ["O", 0.4045, 0.5803, 0.4855], ["O", 0.6305, 0.5289, 0.7518], ["Ta", 0.6731, 0.2444, 0.9357], ["O", 0.473, 0.1931, 0.5227], ["Ta", 0.4098, 0.4502, 0.5984], ["O", 0.6748, 0.3378, 0.5414], ["O", 0.4522, 0.7492, 0.7044], ["O", 0.6748, 0.6366, 0.9715], ["Ta", 0.588, 0.6363, 0.7924], ["O", 0.1949, 0.1888, 0.6393], ["Ta", 0.4562, 0.9747, 0.9207], ["O", 0.0608, 0.9957, 0.5658], ["O", 0.9753, 0.7679, 0.7125], ["Ta", 0.7748, 0.0699, 0.6972], ["Ta", 0.5121, 0.2176, 0.6611], ["Ta", 0.1999, 0.5564, 0.6738], ["O", 0.0566, 0.5474, 0.7137], ["O", 0.5989, 0.6343, 0.4546], ["O", 0.7165, 0.7546, 0.771], ["O", 0.9204, 0.3096, 0.5278], ["O", 0.0058, 0.0245, 0.911], ["O", 0.694, 0.9278, 0.7139], ["Ta", 0.8259, 0.832, 0.7337], ["Ta", 0.4581, 0.6989, 0.6521], ["O", 0.9297, 0.7896, 0.7853], ["O", 0.271, 0.8269, 0.4714], ["O", 0.4685, 0.9882, 0.4733], ["O", 0.198, 0.0553, 0.8322], ["O", 0.9847, 0.5373, 0.9106], ["O", 0.3355, 0.3852, 0.8037], ["Ta", 0.8102, 0.309, 0.8387], ["O", 0.4596, 0.181, 0.829], ["O", 0.8252, 0.4281, 0.733], ["O", 0.826, 0.4597, 0.8492], ["O", 0.4922, 0.3336, 0.7593], ["O", 0.2793, 0.3922, 0.9713], ["O", 0.7955, 0.9434, 0.9578], ["O", 0.2961, 0.6823, 0.644], ["O", 0.908, 0.5348, 0.4835], ["O", 0.3061, 0.9406, 0.7119], ["O", 0.6676, 0.3152, 0.8014], ["Ta", 0.1024, 0.457, 0.9322], ["O", 0.1063, 0.5134, 0.5596], ["O", 0.0076, 0.3407, 0.6986], ["O", 0.0137, 0.5602, 0.7845], ["O", 0.9978, 0.9095, 0.4697], ["O", 0.6489, 0.1248, 0.6616], ["O", 0.2726, 0.4431, 0.7081], ["O", 0.9809, 0.7218, 0.5358], ["O", 0.4981, 0.5449, 0.6481], ["Ta", 0.3352, 0.808, 0.747], ["O", 0.1327, 0.1288, 0.7078], ["Ta", 0.2763, 0.0748, 0.6766], ["O", 0.0609, 0.5628, 0.6375], ["Ta", 0.6671, 0.359, 0.7428], ["Ta", 0.3153, 0.3169, 0.7507], ["O", 0.4995, 0.3157, 0.6164], ["O", 0.8631, 0.7993, 0.881], ["O", 0.3783, 0.2233, 0.6997], ["Ta", 0.362, 0.9114, 0.5056], ["O", 0.4687, 0.5788, 0.5674], ["O", 0.6014, 0.3394, 0.6911], ["O", 0.5019, 0.3106, 0.9539], ["O", 0.2458, 0.5005, 0.9051], ["O", 0.2209, 0.6836, 0.7166], ["O", 0.1395, 0.3371, 0.7624], ["O", 0.6861, 0.5759, 0.5263], ["O", 0.3237, 0.0141, 0.9503], ["O", 0.9933, 0.3364, 0.9629], ["Ta", 0.0033, 0.6297, 0.5841], ["O", 0.08, 0.6746, 0.4487], ["Ta", 0.3065, 0.2284, 0.5215], ["O", 0.4078, 0.9677, 0.8669], ["O", 0.0917, 0.7621, 0.6021], ["O", 0.9994, 0.7877, 0.9539]]}, "definitions": "The barrier for holes is the channel's valence edge less the insulator's, and that for electrons is the insulator's conduction edge less the channel's. By our own rule, the glass's valence edge passes over one filled level for every 20 anions, which in oxides usually puts it 0.2 to 0.7 eV under the highest, and with nitrogen can put it further. Its conduction edge passes over up to as many empty levels that are spread over fewer than ten atoms.", "run_times": ["r²SCAN and HSE06 on the channel's crystal in our DFT code (8 atoms): 46 s on 16 vCPUs (Intel Xeon).", "melt, quench and vibrations of the glass with PET-MAD, 6 runs (97 atoms): 2,061 to 2,220 s each on 4 vCPUs (AMD EPYC).", "r²SCAN relaxation of the glass in our DFT code, 6 runs (97 atoms): 237 to 556 s each on 16 vCPUs (AMD EPYC, Intel Xeon).", "levels of the glass in our DFT code, once with HSE06 and twice with dielectric-dependent PBE0, 6 runs (97 atoms): 220 to 418 s each on 16 vCPUs (AMD EPYC, Intel Xeon).", "melt and quench of the insulator on the channel with PET-MAD, 10 runs (227 atoms): 499 to 1,467 s each on 16 vCPUs (AMD EPYC, Intel Xeon).", "r²SCAN relaxation of the stack in our DFT code, 10 runs (227 atoms): 198 to 867 s each on 16 vCPUs (Intel Xeon)."]}